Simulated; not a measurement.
{"film": "amorphous In–Ga–Zn oxide (In:Ga:Zn = 1:2:1)", "defect": "an oxygen vacancy", "method": "Plane-wave PAW DFT in VASP 6.6.1, with the potentials In_d, Ga_d_GW, Zn, O and H, at 450 eV, in a periodic amorphous cell of about 72 metal atoms, made self-consistent at the one k-point (¼, ¼, ¼). Each run begins with a rough one in PBEsol, which in a charged cell gives a BRMIX warning, as it starts from neutral atoms. Every run is a single point at a structure that r²SCAN relaxed in our DFT code, in a cell that a learned potential had quenched. A defect's structure is a minimum from a search about one site. It needn't be the lowest there, nor its charge the stable one. The cell has one defect for about 100 O, and a uniform background cancels any charge. Its O are matched to the perfect film's by the least movement, which also names any vacant site, and a distance from the defect is from the nearest of that site and its H. r²SCAN and LAK are meta-GGAs, and HSE06 is a screened hybrid. A shift is a core electron's binding energy, as XPS sees it, less its element's mean in the perfect cell. An initial-state shift has no hole, and is that of the depth of r²SCAN's 1s level, for the metals too. A shift with the hole comes from the cost in total energy of taking an electron from one atom's O 1s, In 3d, Ga 2p or Zn 2p shell and out of the cell, while the valence electrons relax, without spin, and the atoms and the other core electrons are held. That cost less the 1s level's depth is set against its mean over eight O, or two atoms of that metal, drawn at random from the perfect cell, and the difference is added to the initial-state shift. A defect's cell is aligned with the perfect one on the levels of the half of the atoms that lie furthest from the defect. The atoms described are any hydroxyl's O, the nearest metal to any H on metal and, where electrons are trapped, the nearby metal or pair of metals whose spheres gain most s electrons in r²SCAN. Beside an H, those must also match the metals that hold the electrons in our DFT code. If that leaves no O or no metal, the most changed one is added, which is that within 4 Å whose 1s level the defect moves most, up or down. In, Ga and Zn count as bonded to O within 2.65, 2.35 and 2.5 Å, and to H within 2.45, 2.2 and 2.25, and H to O within 1.3.", "film's_making": "The film is modelled by 8 cubic, periodic and stoichiometric cells of 171 atoms, with no surface and no hydrogen of their own. A learned potential cooled each from a melt, at 10 K/ps from 1,900 to 700 K, at no pressure. r²SCAN relaxed the cells to zero pressure, though a cube keeps a shear stress of about 1 GPa, and aged them: it put a vacancy (neutral, and +2) or a proton at each O, or a hydride beside each metal atom, relaxed, undid that and relaxed again, and kept any form that was over 0.04 eV lower with no O–O or metal–metal bond. A wider search can still find lower ones. A sputtered or ALD film isn't made so, and its structure may differ.", "known_errors": "An initial-state shift can have the wrong sign beside a defect: in our first 450 or so defects, r²SCAN's hole added 0.4 to 1.0 eV at a hydroxyl, and took 0.3 to 1.0 eV from a metal with trapped electrons, 0.2 ± 0.1 from a hydride's metal and 0.1 ± 0.2 from an O beside a vacancy. Beside a charged defect that was alone, with no free carriers, the shifts would be roughly 0.2 eV higher for each positive charge and lower for each negative one, which can be 100% of them, and that isn't added. The few drawn atoms leave the zero of the shifts with a hole unsure by about 0.04 eV, or 8% of a shift of 0.5 eV. In five defects' cells, a cutoff of 600 eV or four k-points moved r²SCAN's shifts by at most 0.01 eV, or 2% of their mean size. Between gases, such shifts were within about 5% of those of PySCF with all electrons, though each metal had only two or three gases. No larger cell was tried, and no second code has repeated a film.", "lab_check": "Against hydroxyls' measured O 1s shifts in eight crystalline hydroxides and oxyhydroxides, r²SCAN's were 14% (0.16 eV) off on average, mostly too small, which passes our bar of 25%. LAK's and HSE06's were 12% off. In amorphous InGaZnO₄, ZnGa₂O₄ and ZnAl₂O₄, seven separations of O 1s from a metal's line, less the same in that metal's own oxide, were 92% (0.23 eV) off in r²SCAN, which misses that bar, though the sources themselves scatter by 0.1 to 0.3 eV. The shifts of metal–metal bonds in GaSe and InSe had the right sign and were 33% too small, but are too few for a test. No shift at a vacancy or a hydride was checked.", "series": "XPS shifts: oxygen vacancies in amorphous In–Ga–Zn oxide (In:Ga:Zn = 1:2:1)", "cell": {"name": "cell 3, site 118", "atoms_with_no_defect": "In18 Ga36 Zn18 O99", "side_Å": 12.83, "film's_density_g/cm³": 5.66}, "charge": "0", "metals_about_the_vacant_site_in_the_perfect_film": "InGaZn", "atoms_within_4_Å_of_the_defect_or_described_below,_by_their_numbers_in_this_cell,_xyz_in_Å": "the vacant site: 0.00 0.00 0.00; Ga 49: 0.82 0.00 -1.39; Zn 62: -1.56 -0.32 0.87; In 13: 0.76 1.72 0.53; O 97: 2.24 1.21 -1.07; O 105: -0.58 -1.79 2.13; O 110: 1.78 -1.54 -1.67; O 96: 0.39 0.92 2.75; O 86: -0.41 2.63 -1.26; O 87: -2.72 1.04 -0.51; O 160: 0.08 0.31 -3.04; O 164: -2.96 -1.59 0.29; Zn 69: 0.59 -3.10 1.27; Ga 32: 0.38 -0.80 3.40; O 159: -2.61 0.71 2.24; O 127: 3.33 -0.32 1.07; Ga 52: -2.18 2.38 -1.64; O 165: -0.16 3.41 1.36; Zn 54: -3.51 -0.57 -1.26; O 84: 2.45 -2.80 0.74; O 130: 2.51 2.49 1.58; O 140: -0.38 -3.85 -0.37; Ga 44: -1.05 -0.94 -3.69", "atoms": [{"line": "O 1s of atom 87", "is": "the most changed O within 4 Å", "neighbours_(and_how_many_O_each_metal_has)": "Ga at 1.83 Å (4 O), Zn at 1.95 Å (4 O), In at 2.21 Å (6 O), Zn at 2.26 Å (4 O)", "from_the_defect_Å": 2.95, "in_the_perfect_film": "Ga at 1.82 Å (4 O), Zn at 1.93 Å (4 O), In at 2.18 Å (6 O), Zn at 2.37 Å (5 O)", "moved_from_there_Å": 0.07, "initial-state_shift_in_r²SCAN_eV": 0.03, "of_which_the_change_from_the_perfect_film_eV": 0.23, "shift_with_the_hole_eV": {"r²SCAN": -0.03, "LAK": -0.07, "HSE06": -0.05}}, {"line": "In 3d of atom 13", "is": "a metal with a share of the trapped electrons", "neighbours": "O at 2.09, 2.18, 2.24, 2.33 and 2.39 Å; nearest metal Ga at 2.59 Å", "from_the_defect_Å": 1.96, "in_the_perfect_film": "O at 2.06, 2.10, 2.14, 2.17, 2.29 and 2.47 Å; nearest metal Ga at 2.80 Å", "moved_from_there_Å": 0.16, "s_electrons_gained_in_r²SCAN": 0.07, "initial-state_shift_in_r²SCAN_eV": 0.37, "of_which_the_change_from_the_perfect_film_eV": 0.43, "shift_with_the_hole_eV": {"r²SCAN": -0.09, "LAK": -0.09, "HSE06": -0.16}}, {"line": "Ga 2p of atom 49", "is": "a metal with a share of the trapped electrons", "neighbours": "O at 1.84, 1.84 and 1.89 Å; nearest metal In at 2.59 Å", "from_the_defect_Å": 1.61, "in_the_perfect_film": "O at 1.82, 1.82, 1.84 and 1.86 Å; nearest metal In at 2.80 Å", "moved_from_there_Å": 0.22, "s_electrons_gained_in_r²SCAN": 0.06, "initial-state_shift_in_r²SCAN_eV": 0.02, "of_which_the_change_from_the_perfect_film_eV": 0.45, "shift_with_the_hole_eV": {"r²SCAN": -0.6, "LAK": -0.65, "HSE06": -0.62}}], "other_atoms_within_4_Å": {"columns": "the atom (and its neighbours), its distance from the defect in Å, its initial-state shift in r²SCAN, and the change in that from the perfect film, in eV", "rows": ["Zn 62 (4 O, was 5 O) 1.81 0.61 0.83", "O 97 (In2Ga) 2.76 -0.46 -0.07", "O 105 (GaZn3) 2.85 0.65 0.18", "O 110 (In2Ga) 2.89 -0.08 0.00", "O 96 (In2GaZn) 2.93 0.41 0.11", "O 86 (InGa2) 2.95 -0.11 -0.04", "O 160 (Ga2Zn) 3.06 0.05 -0.03", "O 164 (InZn3) 3.37 0.09 0.01", "Zn 69 (4 O) 3.40 0.03 0.03", "Ga 32 (4 O) 3.51 0.16 0.06", "O 159 (In2Zn2) 3.51 0.08 0.02", "O 127 (InGa2) 3.52 0.02 -0.06", "Ga 52 (4 O) 3.62 0.10 0.05", "O 165 (In2Ga2) 3.67 -0.06 -0.06", "Zn 54 (4 O) 3.77 0.43 0.08", "O 84 (InGa2Zn) 3.80 -0.19 -0.10", "O 130 (InGaZn2) 3.87 0.19 -0.02", "O 140 (In3Zn) 3.88 0.26 -0.02", "Ga 44 (4 O) 3.96 -0.14 -0.03"]}, "initial-state_shifts_in_r²SCAN_of_the_cell's_98_O": {"mean_change_from_the_perfect_film_of_the_14_within_4_Å_eV": 0.01, "greatest_eV": {"here": 0.89, "at_the_same_sites_in_the_perfect_film": 0.86}, "number_over_+0.8_eV": {"here": 1, "at_the_same_sites_in_the_perfect_film": 1}}, "mean_seconds_for_one_hole_on_16_vCPUs,_with_the_last_two_starting_from_r²SCAN's_orbitals": {"the start in PBEsol": 262, "r²SCAN": 484, "LAK": 569, "HSE06": 2691}, "run_times": ["r²SCAN ground state, with core levels and field gradients, in VASP, 2 runs (170 to 171 atoms): 688 to 829 s each on 16 vCPUs (AMD EPYC, Intel Xeon).", "single points with a core hole in r²SCAN, then LAK, then HSE06, in VASP, 3 runs (170 atoms): 3,825 to 4,123 s each on 16 vCPUs (AMD EPYC, Intel Xeon).", "LAK ground state, with core levels and field gradients, in VASP (170 atoms): 621 s on 16 vCPUs (Intel Xeon).", "HSE06 ground state, with core levels and field gradients, in VASP (170 atoms): 3,474 s on 16 vCPUs (AMD EPYC)."]}